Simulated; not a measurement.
{"formula": "Ni2InS3", "space_group": "Pc", "property": "relaxed structure and formation energy", "method": {"name": "r²SCAN", "program": "dft", "known_error": "On magnetic metals in our tests, it missed measured formation enthalpies by 0.08 eV per atom and volumes by 2% on average. Its competing phases and elements may have used any of our builds. Put on one zero, their energies agreed within 0.13 meV per atom in nine of ten, but about one magnetic run in fifty ended in another state."}, "notes": ["A learned potential took the relaxation's first steps, and DFT finished it. No distortion of lower symmetry was looked for, except any that an order of spins or orbitals brings, so the crystal may be unstable against one.", "The hull is built from a list of measured and predicted phases of these elements, in the same method. Most of those were relaxed by a learned potential and then loosely by DFT, which in a few left the potential's cell as it was.", "In our tests the cohesive energies of 22 transition metals missed by 0.4 eV per atom on average, and a compound carries its elements' errors in proportion.", "A label such as Ni1 counts that element's sites, in the structure's order.", "Our list of phases has no other structure of this formula, so none was compared.", "r²SCAN can give a metal moments that are too large, or that the real one lacks, and can choose the wrong order."], "caution": "Some of these results are doubtful; see the notes after them.", "values": {"formation_energy_eV_per_atom": -0.513, "energy_above_hull_meV_per_atom": 68, "cohesive_energy_eV_per_atom": 3.94, "band_gap_eV": 0.0, "states_at_fermi_level_per_eV_per_atom": 0.19, "unenhanced_sommerfeld_coefficient_mJ_per_K2_per_mol_of_atoms": 0.45, "density_g_per_cm3": 4.73, "volume_Å3_per_atom": 19.23, "magnetic_order": "antiferromagnetic", "kind_of_order_is_decided_in_this_method": true, "net_moment_μB_per_formula_unit": 0.0, "dimensions_of_bonding": 3, "is_polar": true, "nearest_neighbours_Å": {"Ni–S": 2.22, "In–S": 2.46}, "neighbours": {"Ni1 and Ni3": "4 S at 2.22 to 2.30 Å [NiS₄ tetrahedron, angles 103 to 119°]", "Ni2 and Ni4": "4 S at 2.23 to 2.30 Å [NiS₄ tetrahedron, angles 96 to 128°]", "In1 and In2": "4 S at 2.46 to 2.53 Å [InS₄ tetrahedron, angles 103 to 115°]", "S1, S3 and S6": "3 Ni at 2.22 to 2.28 Å and 1 In at 2.46 to 2.49 Å", "S2 and S4": "2 Ni at 2.25 to 2.30 Å and 2 In at 2.50 to 2.53 Å", "S5": "3 Ni (2 at 2.25 and 1 at 2.29 Å) and 1 In at 2.47 Å"}, "shortest_distances_of_other_pairs_Å": {"Ni–Ni": 3.48, "Ni–In": 3.62, "In–In": 3.9}, "lowest_mixture_of_other_formulas": [{"formula": "NiIn2S4", "space_group": "Imma", "share_of_atoms": 0.583, "formation_energy_eV_per_atom": -0.688, "structure_is_from": "the Materials Project"}, {"formula": "Ni3S2", "space_group": "R32", "share_of_atoms": 0.417, "formation_energy_eV_per_atom": -0.432, "structure_is_from": "the Materials Project"}], "energy_above_that_mixture_meV_per_atom": 68}, "structure": {"cell": {"a": 6.529, "b": 11.343, "c": 7.596, "beta": 124.89}, "sites": [["Ni", "2a", 0, 0.0009, 0], ["Ni", "2a", 0.0555, 0.3284, 0.5359], ["Ni", "2a", 0.5147, 0.4906, 0.0112], ["Ni", "2a", 0.5219, 0.1802, 0.996], ["In", "2a", 0.0177, 0.3401, 0.0163], ["In", "2a", 0.5227, 0.1549, 0.5109], ["S", "2a", 0.2501, 0.1552, 0.6432], ["S", "2a", 0.2681, 0.153, 0.108], ["S", "2a", 0.2974, 0.4882, 0.6542], ["S", "2a", 0.7657, 0.3458, 0.615], ["S", "2a", 0.7735, 0.3355, 0.1714], ["S", "2a", 0.7883, 0.0237, 0.1446]], "relaxed_in": "r²SCAN", "before_relaxation": {"source": "a calculated one from the Open Quantum Materials Database", "space_group": "Cc", "cell": {"a": 6.547, "b": 11.312, "c": 6.464, "beta": 109.11}, "sites": [["Ni", "4a", 0, 0.0818, 0], ["Ni", "4a", 0.0165, 0.2456, 0.5013], ["In", "4a", 0.0183, 0.4072, 0.015], ["S", "4a", 0.3605, 0.1001, 0.1004], ["S", "4a", 0.3677, 0.2734, 0.6432], ["S", "4a", 0.4261, 0.4171, 0.1417]]}}, "notes_on_the_results": {"notes": ["The states at the Fermi level are averaged over about 0.1 eV. Its bands overlap so little that this average may be what gives it most of them, so they and the Sommerfeld coefficient are only rough.", "The crystal's relaxation began in space group Cc with 12 atoms in the primitive cell, and didn't keep that symmetry.", "Through its 4 S, each Ni shares corners with 7 Ni (Ni–S–Ni 103 to 123°) and 5 In. Through its 4 S, each In shares corners with 10 Ni and 2 In (In–S–In 102 to 103°).", "The formation energy is relative to ferromagnetic fcc Ni, tetragonal In and orthorhombic S₈.", "Any gap is under 0.05 eV, as the valence and conduction bands touch or nearly do.", "Its bands, in r²SCAN, touch or overlap only slightly, and that functional can close a real gap."]}, "run_times": {"relaxation_and_ground_state": ["The learned potential PET-OMat, first guess at the structure, which DFT may not use (12 atoms): 11 s on 4 vCPUs (Intel Xeon).", "r²SCAN single point (12 atoms, 36 k-points, spin-polarised): 24 s on 4 vCPUs (AMD EPYC).", "r²SCAN single point, 26 runs: from 10 s (12 atoms, 6×6×6 k-mesh, light settings) to 4.0 min (48 atoms, 128 k-points, spin-polarised) on 16 vCPUs (AMD EPYC), summing to 28 min.", "r²SCAN relaxation, 5 runs (spin-polarised): from 93 s (12 atoms, 192 k-points, 13 steps) to 5.5 min (48 atoms, 54 k-points, 6 steps) on 16 vCPUs (AMD EPYC), summing to 14 min.", "r²SCAN single point with band energies, 3 runs (48 atoms, 128 k-points, spin-polarised): from 4.5 min (bands at 20 k-points) to 7.1 min (bands at 111 k-points) on 16 vCPUs (AMD EPYC), summing to 18 min.", "Together these used 16 vCPU-hours."]}}